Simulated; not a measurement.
{"step": "MoCp(CO)2(NO)* → MoCp(CO)(NO)* + CO*", "covered_by": "(Cp)*, 2 in the cell, or 1.1 a nm²", "abbreviations": {"Cp": "cyclopentadienyl, C5H5"}, "face": "Mo(110)", "about": "Part of a network of reactions for the thermal atomic layer deposition of Mo on itself. The slab was cut from the crystal at rev-vdW-DF2's lattice (a = 3.149 Å), and is 6.7 Å thick, with its lowest 50% of atoms held. In rev-vdW-DF2's tests of this slab with Cl, CO and an adatom, a finer k-mesh than the energies' moved an energy of adsorption by up to 0.03 eV (1.5%), a wider cell (where the site was the same) by 0.02 eV (0.8%), and more held layers by 0.02 eV (0.9%), where the percentages are of those energies' mean size. ", "method": "Plane-wave PAW DFT in our DFT code. rev-vdW-DF2 made the structures and vibrations, from starts that learned potentials proposed, and r²SCAN+rVV10, optB88-vdW and RPBE are single points on those structures. optB88-vdW is close kin to rev-vdW-DF2, so their agreement shows little. RPBE has no dispersion, so it binds large fragments too weakly, to the slab and to each other. A star marks what is adsorbed. Energies are electronic, with no zero-point energy unless they say so. PET-MAD ran with D3 dispersion. The slab is Mo100, with its lowest 50 atoms held, in a cell of 1.75 nm² by 25 Å, with a dipole correction. Its k-mesh is 2×2 shifted for structures and 3×3 for energies, which are extrapolated from a Gaussian smearing of 0.2 eV. Each energy had a search for lower electronic states. rev-vdW-DF2's also tested for a magnet, and the other methods have spin only where it found one. In a bond or a structure the slab's atoms are marked (s) and the layer's (l), and z is from the slab's highest atom under the layer alone. Atoms count as bonded within 1.22 times the sum of their covalent radii plus 0.1 Å, and hollows of different stacking aren't told apart. Wavenumbers are with the slab held still, so by the reduced mass the stretch of a bond to one of its atoms is too low, by up to about half where that atom is much the lighter. The layer is held still too, so the stretch of a heavy atom's bond to one of its light atoms can be several times too low. The layer's copies are spectators, and whatever the equation names is added to them. Every structure has that same count, which stay whole on the slab but are arranged anew, and its energy is taken against the layer alone, as its own search arranged it, which needn't be the lowest way. What is added can squeeze the spectators into the rest of a small cell, which can cost more than on a wide face at this coverage. Only a metal atom that is added, bare or in a complex, may bond to spectators, and not if one of its ligands is their like. Any other bond to one counts as another species, and so as another step. Whether such a layer would form, or last at a process's temperature, isn't tested here. Each reactant and product is at its lowest found, in a cell of its own with the whole layer. But MoCp(CO)2(NO)* was sought by landing the free molecule, so a lower form may lie behind a barrier. A path may pass through such a form, and the values still count from the given one.", "the_layer_alone_in_rev-vdW-DF2": {"copies_by_their_bonds": {"C to 1 Mo; C to 2 Mo (×4)": 2}}, "search": "The learned potential PET-MAD began 18 scans and 40 guesses with the bonds half made, tried tops in 64 further arrangements of the spectators, and refined the lowest. DFT tried 3 of its lowest paths, and a lower one may exist. Moves between sites, of the spectators too, are taken to be faster than the step.", "known_errors": ["Against 15 barriers of small molecules on Ru, Rh, Ir and NiAl, derived from measurements (three are those of functionals that match molecular beams, one of them RPBE), the mean absolute error was 0.41 eV (46% of the mean size) in rev-vdW-DF2, 0.50 (55%) in r²SCAN+rVV10, 0.35 (39%) in optB88-vdW and 0.16 (18%) in RPBE. On average rev-vdW-DF2 put the 7 from the gas 0.56 eV (77%) too low, the 5 splittings on the surface 0.29 eV (31%) too low and the 3 recombinations 0.28 eV (22%) too high. In rev-vdW-DF2, 29 differences between them of over 0.2 eV (0.87 on average) were 58% off, and 86% had the right sign. So rev-vdW-DF2 missed our pass mark (0.2 eV and 25%, with differences under 50% off and 85% right in sign). RPBE met it. Trends between faces are barely tested. No measured case had a halogen, a precursor or a large ligand, or was on Mo or a silicide.", "In all 26 whole reactions that were checked against tabulated enthalpies (of metal halides, carbonyls and RuO₄), all four methods put the way from the gaseous precursor to the film too far uphill, by a mean 1.6 to 1.9 eV a molecule (47% to 57% of the mean size). Their spread doesn't show this error, and how it's shared among the steps is unknown.", "That check is of clean faces. Among spectators only two values were checked, water's binding among O on Ru and CO's barrier to burning among O on Rh (with 0.44 of a layer, against the measured 0.5), and the mean absolute error was 0.18 eV (20% of the mean size) in rev-vdW-DF2, 0.33 (37%) in r²SCAN+rVV10, 0.18 (21%) in optB88-vdW and 0.27 (30%) in RPBE. These are too few for a pass.", "A lower arrangement may exist. A fragment that is no step's reactant has seldom had such a start.", "Of 161 random states and tops on covered faces, a search twice as long from another seed found one lower by over 0.1 eV for 29 (18%), by 1.12 eV at most, and only a higher one for 25. It found one for 1 of the 2 that had none.", "In 14 random cases with no spin in the narrower cells, VASP's r²SCAN+rVV10 gave the saddles' heights over their two ends within 0.008 eV of this program's on average (1.0% of their mean size), and 0.04 eV at worst."], "outcome": "The top is a saddle that was converged on DFT's forces, with a negative curvature along its mode. DFT relaxations from its two sides gave the structures before and after it. Those could stop at 0.05 eV/Å, so either may be a shelf and no true minimum.", "top_above_the_reactants_eV": {"covered": {"rev-vdW-DF2": 0.76, "r²SCAN+rVV10": 0.78, "optB88-vdW": 0.72, "RPBE": 0.55, "range": "0.23 eV, 33% of their mean size (0.06 eV without RPBE)"}}, "top_above_the_free_molecule_eV": {"covered": {"rev-vdW-DF2": -5.48, "r²SCAN+rVV10": -6.09, "optB88-vdW": -5.35, "RPBE": -2.86, "range": "3.23 eV, 65% of their mean size (0.74 eV without RPBE)", "signs": "agree"}, "clean": {"rev-vdW-DF2": -5.59, "r²SCAN+rVV10": -6.23, "optB88-vdW": -5.42, "RPBE": -2.91}}, "rise_of_the_top_from_the_clean_face_eV": {"rev-vdW-DF2": 0.11, "r²SCAN+rVV10": 0.14, "optB88-vdW": 0.07, "RPBE": 0.05, "range": "0.09 eV, of values near zero (0.07 eV without RPBE)", "signs": "agree"}, "entrance": "PET-MAD pressed the molecule through the layer onto the slab and lifted it off in several ways, and DFT relaxed only the highest point of the lowest one or two, with the height of its centre held and springs that keep its bonds from stretching far, which can raise it. A point whose layer then moved by over 0.8 Å is passed over, so the easiest way in may be lower. It lay 4.4 Å from the slab, and at -0.33 eV against the free molecule in rev-vdW-DF2. So no clear barrier over the gas was seen, but the potential may hide one further in.", "rates": {"about": "By transition-state theory, at kT/h over the highest in free energy of the top and the two sides, with no tunnelling, diffusion or count of equivalent paths. Where two fragments meet, a constant is per site, and is to be multiplied by both coverages. The adsorbate's atoms vibrate harmonically on a rigid slab, with imaginary modes and those under 50 cm⁻¹ raised to that, which understates the entropy of what is loosely bound. They leave out the layer's own vibrations and the entropy of its arrangements. The products apart have no energy here, so no rise to them is counted.", "°C": [200, 300, 400], "forward": {"rev-vdW-DF2_zero_point_change_to_the_top_eV": -0.02, "rev-vdW-DF2_prefactor_over_the_top_at_300_°C_per_s": "1.1e+13", "log10_rate_constant_per_s": {"rev-vdW-DF2": [5.1, 6.5, 7.6], "r²SCAN+rVV10": [4.9, 6.4, 7.4], "optB88-vdW": [5.5, 6.9, 7.8], "RPBE": [7.4, 8.4, 9.1], "range": [2.5, 2.0, 1.7], "range_without_RPBE": [0.6, 0.5, 0.4]}}, "from_the_gas": {"about": "Of an ideal gas that is trapped at every collision, and then either leaves or takes this step, on 15 sites a nm². It assumes a free way to where the path begins, which may be a ready hole in the layer, so the real chance may be orders of magnitude lower.", "collisions_per_site_and_s_at_10_Pa": [5100.0, 4700.0, 4300.0], "log10_chance_per_collision_if_the_way_in_is_free": {"rev-vdW-DF2": [0.0, 0.0, 0.0], "r²SCAN+rVV10": [0.0, 0.0, 0.0], "optB88-vdW": [0.0, 0.0, 0.0], "RPBE": [0.0, 0.0, 0.0], "range": [0.0, 0.0, 0.0], "range_without_RPBE": [0.0, 0.0, 0.0]}}}, "in_rev-vdW-DF2": {"apart": {"MoCp(CO)2(NO)*": "Mo to 3 Mo; C to 3 Mo (×2); O to 2 Mo (×2); O to 1 Mo; N to 3 Mo"}, "along_the_path": {"before": {"eV_against_the_top_on_the_structures_mesh": -0.26, "parting_Mo1–C14_Å": 2.11, "bonded": "Mo to 4 Mo; C to 3 Mo (×2); O to 1 Mo (×2); N to 3 Mo; O to 2 Mo"}, "top": {"eV_against_the_top_on_the_structures_mesh": 0.0, "parting_Mo1–C14_Å": 2.58, "bonded": "Mo to 4 Mo; C to 3 Mo; O to 1 Mo (×2); C to 2 Mo; N to 3 Mo; O to 2 Mo"}, "after": {"eV_against_the_top_on_the_structures_mesh": -0.57, "parting_Mo1–C14_Å": 3.49, "bonded": "Mo to 4 Mo; C to 3 Mo (×2); O to 1 Mo (×2); N to 3 Mo; O to 2 Mo"}}, "at_the_top": {"bonds_to_the_slab_Å": {"Mo1–Mo(s)": [2.6, 2.9, 3.1, 3.15], "C12–Mo(s)": [2.16, 2.26, 2.32], "O13–Mo(s)": [2.1], "C14–Mo(s)": [2.0, 2.32], "O15–Mo(s)": [2.44], "N16–Mo(s)": [2.01, 2.18, 2.38], "O17–Mo(s)": [2.09, 2.41]}, "own_bonds_Å": {"Mo1–C2": 2.33, "Mo1–C4": 2.35, "C2–C4": 1.43, "Mo1–C6": 2.37, "C4–C6": 1.42, "Mo1–C8": 2.35, "C6–C8": 1.43, "Mo1–C10": 2.33, "C2–C10": 1.42, "C8–C10": 1.42, "Mo1–C12": 2.1, "C12–O13": 1.33, "Mo1–C14": 2.58, "C14–O15": 1.23, "Mo1–N16": 2.08, "N16–O17": 1.45}, "bader_charge_e": -2.73, "bader_charges_e": {"Mo1": 1.13, "C2": -0.12, "C4": -0.12, "C6": -0.12, "C8": -0.13, "C10": -0.12, "C12": -0.17, "O13": -1.08, "C14": 0.25, "O15": -1.14, "N16": -0.78, "O17": -0.71}, "work_function_eV": {"the_layer_alone": 4.06, "with_it": 3.86}, "wavenumbers_cm-1": "66i 56 64 78 136 138 151 156 202 211 248 303 315 330 332 346 350 372 378 389 454 481 526 575 586 587 732 795 814 816 821 823 887 897 993 1005 1045 1055 1107 1110 1246 1343 1354 1410 1419 1536 3135 3139 3153 3156 3163", "to_the_nearest_spectators_Å": ["O17–H(l) 2.52", "O13–H(l) 2.90"], "structure_Å": "Mo1 0.00 0.00 2.13; C2 -0.10 -1.09 4.18; H3 -0.28 -2.16 4.19; C4 1.18 -0.46 4.10; H5 2.14 -0.98 4.05; C6 0.98 0.95 4.06; H7 1.76 1.71 3.99; C8 -0.43 1.20 4.11; H9 -0.90 2.17 4.07; C10 -1.09 -0.06 4.19; H11 -2.16 -0.21 4.19; C12 0.67 -1.88 1.48; O13 0.59 -3.10 2.01; C14 0.58 2.45 1.55; O15 0.36 3.40 2.28; N16 -1.89 0.13 1.26; O17 -3.29 0.01 1.64; Mo(s) -1.50 1.59 -0.07; Mo(s) -0.73 -1.11 -0.11; Mo(s) 1.28 1.45 -0.04; Mo(s) 2.06 -1.11 0.02; Mo(s) 0.27 -3.63 0.01; Mo(s) 0.19 4.08 -0.06; Mo(s) -3.37 -1.15 -0.10; Mo(s) -4.30 1.46 -0.01; H(l) -5.56 -0.35 2.66; H(l) -0.98 -5.45 2.68"}}, "doubts": ["Some of these results are doubtful; see the notes after them."], "notes_on_the_results": {"doubts": ["On PET-MAD 12 of 56 starts of MoCp(CO)2(NO)* broke up, so it may split where it reaches the slab, as most of those starts put it in a ready hole in the layer. Its state is only the lowest that stayed whole."]}, "run_times": ["a search for a fragment's layers with the learned potential PET-MAD (190 atoms): 2,971 s on 16 vCPUs (AMD EPYC).", "anneals by molecular dynamics, and relaxations with a learned potential, and not DFT (120 atoms): 97 s on one shared H100.", "relaxations with a learned potential, and not DFT (120 atoms): 1 s on one shared H100.", "rev-vdW-DF2 relaxation of a slab in our DFT code, 4 runs (120 atoms): 166 to 228 s each on 16 vCPUs (AMD EPYC).", "rev-vdW-DF2 single point on a slab in our DFT code, with a search for lower electronic states, 2 runs (120 atoms): 59 to 611 s each on 16 vCPUs (AMD EPYC).", "a search for a fragment's poses with the learned potential PET-MAD (117 atoms): 1,291 s on 16 vCPUs (AMD EPYC).", "a search for a step's saddles with the learned potential PET-MAD, 2 runs (117 to 137 atoms): 1,773 to 5,507 s each on 16 vCPUs (AMD EPYC, Intel Xeon).", "a search for a fragment's poses among spectators with the learned potential PET-MAD (137 atoms): 2,029 s on 16 vCPUs (AMD EPYC).", "rev-vdW-DF2 search for a saddle and its ends in our DFT code, with the learned potential PET-MAD choosing the steps (137 atoms): 4,791 s on 16 vCPUs (Intel Xeon).", "r²SCAN+rVV10 single point on a slab in our DFT code, with a search for lower electronic states, 2 runs (120 to 137 atoms): 259 to 698 s each on 16 vCPUs (AMD EPYC, Intel Xeon).", "optB88-vdW single point on a slab in our DFT code, with a search for lower electronic states, 2 runs (120 to 137 atoms): 110 to 477 s each on 16 vCPUs (AMD EPYC, Intel Xeon).", "RPBE single point on a slab in our DFT code, with a search for lower electronic states, 2 runs (120 to 137 atoms): 79 to 96 s each on 16 vCPUs (AMD EPYC).", "a run of our DFT code that needed more memory (137 atoms): 372 s on 16 vCPUs (AMD EPYC).", "rev-vdW-DF2 single point on a slab in our DFT code, with a search for lower electronic states (137 atoms): 263 s on 32 vCPUs (AMD EPYC).", "rev-vdW-DF2 force constants of an adsorbate by finite differences in our DFT code, 3 runs (137 atoms): 1,425 to 3,058 s each on 16 vCPUs (AMD EPYC, Intel Xeon)."]}